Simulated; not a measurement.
{"formula": "MgIn2SnO6", "space_group": "R3", "property": "lattice thermal conductivity", "of": {"temperature_K": 600}, "method": {"name": "the phonons' Boltzmann equation with three-phonon, four-phonon and isotope scattering, and wave-like tunnelling between branches, on forces from r²SCAN", "program": "The DFT code, phono3py 4.13 and FourPhonon 1.3, with our own scripts for the force constants", "known_error": "In our test of r²SCAN near 300 K on 44 crystals that are bonded in three dimensions, it lay typically 13% above single crystals' measured values and 50% above polycrystals', and one in ten was off by a factor of 2."}, "notes": ["The crystal is taken as perfectly ordered, and any mixing of its elements on one kind of site, as in a solid solution, would usually lower the conductivity, and greatly if their masses differ widely.", "The conductivity is a mean over directions, for the perfect lattice as it is at 0 K, whether or not that survives to this temperature.", "The force constants were fitted to the forces in 142 randomly displaced supercells, with Born charges found by perturbation theory with r²SCAN.", "The strongest bonds set the cubic forces' share, which says little of a loosely held atom.", "The carriers' medians are weighted by the heat that each mode carries, and that of the free path needn't be the product of the other two. These medians follow whichever modes still carry the heat, so more scattering can raise them.", "Branches are counted from the lowest at each wavevector.", "The phonons' mesh has 1,089 wavevectors, and a listed mode's share of the heat is that of all its equivalent wavevectors together. The modes nearest Γ also stand for the longer waves that the mesh misses, so their shares, and those of the lowest frequencies, depend on the mesh.", "Tunnelling between branches is in the conductivity, and is left out of the shares of the heat and of the medians.", "An element's sites are numbered in the order in which the structure lists them.", "Wavevectors q are in the reciprocal axes of the conventional cell.", "The values leave out spin–orbit coupling.", "The remaining notes are on the crystal's structure and ground state.", "The gap in r²SCAN is typically 20 to 30% too narrow, by our tests."], "structure": {"cell": {"a": 5.382, "c": 14.298}, "sites": [["Mg", "3a", 0, 0, 0], ["In", "3a", 0, 0, 0.2148], ["In", "3a", 0, 0, 0.7151], ["Sn", "3a", 0, 0, 0.5041], ["O", "9b", 0.0169, 0.7134, 0.6021], ["O", "9b", 0.0214, 0.3772, 0.7702]], "relaxed_in": "r²SCAN", "starting_structure": "a calculated one from the Alexandria database"}, "values": {"conductivity_W_per_m_K": 5.0, "conductivity_by_axis_W_per_m_K": {"a": 5.0, "b": 5.0, "c": 5.0}, "isotopically_pure_conductivity_W_per_m_K": 5.0, "conductivity_in_100_nm_grains_W_per_m_K": 3.3, "conductivity_by_axis_within_one_100_nm_grain_W_per_m_K": {"a": 3.3, "b": 3.3, "c": 3.2}, "frequency_below_which_heat_is_carried_in_100_nm_grains_cm-1": {"50%": 76, "90%": 159}, "percent_of_heat_by_the_lowest_three_branches_in_100_nm_grains": 85, "lattice_thermal_diffusivity_mm2_per_s": 1.6, "isochoric_heat_capacity_MJ_per_m3_K": 3.23, "heat_carriers": {"median_free_path_nm": 46, "median_speed_km_per_s": 3.3, "median_lifetime_ps": 11, "percent_of_heat_capacity_that_carries_half_the_heat": 0.4}, "frequency_below_which_heat_is_carried_cm-1": {"50%": 61, "90%": 118}, "percent_of_heat_by_frequency_cm-1": {"0 to 25": 7, "25 to 50": 34, "50 to 75": 23, "75 to 100": 21, "100 to 125": 6, "125 to 150": 3, "150 to 175": 1, "175 to 200": 1, "200 to 225": 1, "over 225": 4}, "percent_of_heat_by_branch": {"1": 21, "2": 38, "3": 32, "4": 1, "5": 2, "6": 1, "7 to 30": 6}, "modes_that_carry_the_most_heat": [{"branch": 3, "at": "q = (1/11, 0, 0)", "equivalent_wavevectors": 6, "frequency_cm-1": 43, "speed_km_per_s": 6.6, "lifetime_ps": 30, "percent_of_heat": 8.5}, {"branch": 2, "at": "q = (1/11, 0, 0)", "equivalent_wavevectors": 6, "frequency_cm-1": 23, "speed_km_per_s": 3.5, "lifetime_ps": 64, "percent_of_heat": 5.2}, {"branch": 2, "at": "q = (1/11, 0, 1/3)", "equivalent_wavevectors": 6, "frequency_cm-1": 36, "speed_km_per_s": 3.4, "lifetime_ps": 60, "percent_of_heat": 4.9}, {"branch": 3, "at": "q = (0, 0, 1/3)", "equivalent_wavevectors": 2, "frequency_cm-1": 47, "speed_km_per_s": 5.8, "lifetime_ps": 46, "percent_of_heat": 4.8}, {"branch": 1, "at": "q = (0, 1/11, 1/3)", "equivalent_wavevectors": 6, "frequency_cm-1": 35, "speed_km_per_s": 3.4, "lifetime_ps": 38, "percent_of_heat": 2.9}, {"branch": 3, "at": "q = (1/11, 0, 1/3)", "equivalent_wavevectors": 6, "frequency_cm-1": 63, "speed_km_per_s": 5.9, "lifetime_ps": 12, "percent_of_heat": 2.8}, {"branch": 3, "at": "q = (1/11, 1/11, 0)", "equivalent_wavevectors": 6, "frequency_cm-1": 74, "speed_km_per_s": 6.2, "lifetime_ps": 12, "percent_of_heat": 2.6}, {"branch": 2, "at": "q = (0, 1/11, 1/3)", "equivalent_wavevectors": 6, "frequency_cm-1": 37, "speed_km_per_s": 3.5, "lifetime_ps": 25, "percent_of_heat": 2.1}], "heat_capacity_weighted_anharmonic_linewidth_percent_of_frequency": 3.4, "cubic_forces_at_classical_thermal_displacements_percent_of_harmonic": 22, "four_phonon_percent_of_heat_carrying_phonons_scattering": 7, "tunnelling_percent_of_conductivity": 9}, "ground_state": {"method": "r²SCAN", "program": "dft", "energy_above_hull_meV_per_atom": 19, "magnetic_order": "none"}, "notes_on_the_results": {"notes": ["The conductivity would be 7% higher without four-phonon scattering, and unchanged in the relaxation-time approximation.", "Our own correction for the longest sound waves, which phono3py's mesh samples poorly, gives 15% of the conductivity.", "The grains' walls are taken to scatter every phonon. The conductivity in grains includes 0.43 W/(m K) of tunnelling, which was calculated again with the walls' scattering added to the modes' widths. The values by axis within one grain include tunnelling.", "Tunnelling isn't calculated again for the mean values without four-phonon scattering and with one isotope of each element, but is held at 0.43 W/(m K).", "By the fitted force constants, the lowest optical mode at Γ is 139 cm⁻¹, moving the atoms mostly along c, with 74% of its kinetic energy on In (62% on In1 and 13% on In2) and 21% on Sn; and the lowest mode of the waves that double the cell, at q = (1/2, 0, 1/2), is 95 cm⁻¹, with 51% of its kinetic energy on In (37% on In2 and 13% on In1), 37% on Sn and 12% on O. A mode can be low because its atoms are heavy, so these shares needn't show which atom is held most loosely.", "A separate calculation of its harmonic spectrum, by frozen waves, found no imaginary mode at its own wavevectors."]}, "run_times": {"this_property": ["Drawing of randomly displaced supercells: 2 s on 4 vCPUs (AMD EPYC).", "r²SCAN single point, 144 runs: from 8 s (30 atoms, 9 k-points) to 28 s (40 atoms, 12 k-points) on 4 vCPUs (AMD EPYC), summing to 41 min.", "r²SCAN single point, 2 runs (50 atoms, 12 k-points): 8 s each on 16 vCPUs (AMD EPYC).", "r²SCAN DFPT permittivity and Born charges with their ground state (10 atoms, 5×5×5 k-mesh, further k-points of its own for the field's response): 10 s on 16 vCPUs (AMD EPYC).", "phono3py and FourPhonon, phonon Boltzmann transport with three-phonon scattering and randomly sampled four-phonon processes, after a fit of force constants to given forces (10 atoms, 1,089 three-phonon q-points): 5.3 min on 16 vCPUs (AMD EPYC).", "Together these used 4.3 vCPU-hours."]}}